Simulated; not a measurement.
{"material": "amorphous Nb₂O₅", "defect": "Sb in place of Nb", "method": "These results are calculated by density functional theory, in the hybrid HSE06 unless a key names another functional. The film is modelled by 6 periodic cells, with no surface, which were chosen from 8 for a low energy and a wide gap. First the learned potential PET-MAD-S 1.6 quenched them from the melt at about 60 K/ps, with springs to keep hot anions from pairing. r²SCAN then aged each by keeping whichever of over 100 local disturbances lowered it, and r²SCAN+rVV10 relaxed it to zero stress. Plain r²SCAN then relaxed its atoms once more. Each site is a random Nb atom of a cell. The film only relaxes about the defect, and isn't melted or annealed with it, so an impurity that was there during growth may be bonded otherwise. Our plane-wave PAW DFT code relaxed each charge at fixed volume and spin, first in r²SCAN (500 eV) from distorted starts and from the neighbouring charges' structures, and then in HSE06 (450 eV) from the best of those, at Γ. Spin–orbit coupling and zero-point motion are left out. Charged cells have Kumagai and Oba's correction, and vertical levels that of Gake et al., both in our own code, with the film's dielectric constants from perturbation theory in r²SCAN, at Γ in one to three of its cells.", "known_error": "In our tests, mostly on vacancies, H and main-group guests in oxides and nitrides, a site's thermodynamic level in HSE06 moved by 0.05 eV in VASP at the same structures (root mean square), by 0.2 in a cell four times as large, and by 0.2 with 60% more starts, which moved a mean of six sites by 0.1. Most hardly moved, and a few by 1 eV or more. Those starts moved HSE06's vertical levels by 0.4 eV, and formation energies in both HSE06 and r²SCAN by 0.2, apart from two sites in Si₃N₄. Where we compared them, HSE06's gaps of such cells lay from about 1.5 eV under measured ones (SiO₂ and AlN) to about 1 over (Nb₂O₅), so whether a level near an edge is in a real film's gap isn't settled.", "check_against_measurements": "In HSE06, eleven vertical levels in amorphous oxides were 0.9 eV from measured absorption, photoemission and detrapping energies (root mean square), which misses our bar of 0.6, though an absorption also has the attraction that these leave out. The error in a change was 1.2 eV, against 2.1 for predicting none. HSE06's thermodynamic levels in two silicate glasses failed against redox potentials in melts: under 80% of pairs were in order, and changes were worse than predicting none. A melt compensates each charge and these cells don't, and the errors follow the defect's charge, by about 1 eV for each unit.", "warnings": ["Some of these results are doubtful; see the notes after them."], "definitions": "A level is the Fermi level at which two relaxed charges are equal in energy, whatever barrier lies between them. A vertical level keeps the atoms of its first charge, and has no attraction between electron and hole. Each method's edges are its own highest filled and lowest empty levels of the same cell with nothing added. They can be tail states, and they and the film's own traps can lie on the miscoordinated atoms that a fast quench leaves. U is the level at which a charge gains an electron less that at which it loses one. It is given only at sites where every carrier is on or beside the defect, and the spin on the Sb changes in both steps with no bond between anions made or broken, so its mean needn't be the difference of the mean levels. A carrier counts as spread if under about half of it lies in a sphere of 15 atoms' volume. So small a cell can't hold a shallow, hydrogen-like state. A state with no unpaired electron is spin-restricted. Each method has its own state of each charge, which is the lowest that it found, except that one with a spread carrier has to be 0.7 eV lower to count, and one with a carrier trapped elsewhere 0.5 eV. Charges that weren't tried can be lower, as the film itself can trap further carriers. A bond is any contact within 0.45 Å of the covalent radii's sum that no third atom bridges at over 80°. Formation energies have the Fermi level at the method's own valence edge, and exchange atoms with rhombohedral Sb and bcc Nb. They leave out what the glass itself gained, where undoing the defect shows a gain. If the Sb held all the change, its formal valence would be the charge plus 5.", "charges_tried": ["+1", "0", "−1", "−2"], "sites": 6, "levels": [{"charges": "+1/0", "above_valence_edge_in_hse06_ev": {"mean": 0.98, "standard_deviation": 0.25, "sites": 6}, "below_conduction_edge_in_hse06_ev": {"mean": 3.34, "standard_deviation": 0.31, "sites": 6}, "above_valence_edge_by_site_in_hse06_ev": [1.28, 1.26, 0.76, 0.74, 0.79, 1.01], "above_valence_edge_where_all_carriers_are_on_or_beside_the_defect_in_hse06_ev": {"mean": 0.77, "standard_deviation": 0.02, "sites": 3}, "above_valence_edge_in_r2scan_ev": {"mean": 0.22, "standard_deviation": 0.19, "sites": 6}, "notes_on_hse06": ["At 3 of the 6 sites a carrier lies mainly on the film's atoms beyond the defect's first neighbours at charge +1, in a trap that the film has anyway or that the defect made.", "At 3 of the 6 sites the spin changes on the atoms beside the Sb, and hardly on the Sb itself."]}, {"charges": "0/−1", "above_valence_edge_in_hse06_ev": {"mean": 3.96, "standard_deviation": 0.22, "sites": 6}, "below_conduction_edge_in_hse06_ev": {"mean": 0.35, "standard_deviation": 0.21, "sites": 6}, "above_valence_edge_by_site_in_hse06_ev": [3.66, 3.97, 3.92, 4.1, 4.28, 3.83], "above_valence_edge_in_r2scan_ev": {"mean": 3.1, "standard_deviation": 0.21, "sites": 6}}, {"charges": "−1/−2", "above_valence_edge_in_hse06_ev": {"mean": 2.39, "standard_deviation": 0.43, "sites": 6}, "below_conduction_edge_in_hse06_ev": {"mean": 1.92, "standard_deviation": 0.38, "sites": 6}, "above_valence_edge_by_site_in_hse06_ev": [2.07, 1.73, 2.63, 2.36, 2.87, 2.68], "above_valence_edge_in_r2scan_ev": {"mean": 1.63, "standard_deviation": 0.47, "sites": 6}}, {"charges": "0/−2", "above_valence_edge_in_hse06_ev": {"mean": 3.17, "standard_deviation": 0.28, "sites": 6}, "below_conduction_edge_in_hse06_ev": {"mean": 1.14, "standard_deviation": 0.23, "sites": 6}, "above_valence_edge_by_site_in_hse06_ev": [2.86, 2.85, 3.27, 3.23, 3.58, 3.26], "above_valence_edge_in_r2scan_ev": {"mean": 2.36, "standard_deviation": 0.29, "sites": 6}}], "vertical_levels": [{"from_charge": "+1", "to_charge": "0", "above_valence_edge_in_hse06_ev": {"mean": 2.53, "standard_deviation": 0.1, "sites": 3}, "below_conduction_edge_in_hse06_ev": {"mean": 1.83, "standard_deviation": 0.18, "sites": 3}, "above_valence_edge_by_site_in_hse06_ev": [null, null, 2.44, 2.64, 2.52, null], "notes_on_hse06": ["At 3 of the 6 sites there is no value, as a carrier lay away from the defect, the orbital nearest the gap wasn't the defect's, the changed state wasn't found on it, or a calculation failed. The mean leaves such sites out."]}, {"from_charge": "−1", "to_charge": "0", "above_valence_edge_in_hse06_ev": {"mean": 2.09, "standard_deviation": 0.31, "sites": 6}, "below_conduction_edge_in_hse06_ev": {"mean": 2.23, "standard_deviation": 0.33, "sites": 6}, "above_valence_edge_by_site_in_hse06_ev": [1.84, 2.34, 1.87, 1.87, 2.6, 2.0]}, {"from_charge": "−1", "to_charge": "−2", "above_valence_edge_in_hse06_ev": {"mean": 4.01, "standard_deviation": 0.24, "sites": 6}, "below_conduction_edge_in_hse06_ev": {"mean": 0.3, "standard_deviation": 0.21, "sites": 6}, "above_valence_edge_by_site_in_hse06_ev": [3.66, 4.12, 4.1, 3.8, 4.32, 4.05]}, {"from_charge": "−2", "to_charge": "−1", "above_valence_edge_in_hse06_ev": {"mean": 1.03, "standard_deviation": 0.32, "sites": 5}, "below_conduction_edge_in_hse06_ev": {"mean": 3.3, "standard_deviation": 0.27, "sites": 5}, "above_valence_edge_by_site_in_hse06_ev": [0.49, null, 1.21, 1.14, 1.01, 1.29], "notes_on_hse06": ["At 1 of the 6 sites there is no value, as a carrier lay away from the defect, the orbital nearest the gap wasn't the defect's, the changed state wasn't found on it, or a calculation failed. The mean leaves such sites out."]}], "u_by_charge_in_hse06_ev": {"−1": {"mean": -1.57, "standard_deviation": 0.39, "sites": 6}}, "states_in_hse06": [{"charge": "+1", "sites_by_where_its_carriers_lie": {"some trapped elsewhere in the film": 3, "on or beside the defect": 3}, "sites_where_it_is_the_lowest_of_the_charges_tried_somewhere_in_the_gap": 6, "sites_by_unpaired_electrons": {"1": 6}, "sites_by_element_with_most_spin": {"O": 6}, "the_guests_spin_and_bonds_are_of": "the 3 of these sites with no carrier elsewhere", "spin_on_the_added_Sb_where_the_state_has_unpaired_electrons": {"mean": -0.01, "standard_deviation": 0.0, "sites": 3}, "bonds_of_the_added_Sb": {"O": {"mean_number": 5.7, "mean_length_angstrom": 1.95}}, "formation_energy_in_r2scan_ev": {"mean": 4.99, "standard_deviation": 0.32, "sites": 6}}, {"charge": "0", "sites_where_it_is_the_lowest_of_the_charges_tried_somewhere_in_the_gap": 6, "sites_by_unpaired_electrons": {"0": 6}, "bonds_of_the_added_Sb": {"O": {"mean_number": 5.8, "mean_length_angstrom": 1.97}}, "formation_energy_in_r2scan_ev": {"mean": 5.21, "standard_deviation": 0.19, "sites": 6}}, {"charge": "−1", "sites_by_where_its_carriers_lie": {"on or beside the defect": 6}, "sites_where_it_is_the_lowest_of_the_charges_tried_somewhere_in_the_gap": 0, "sites_by_unpaired_electrons": {"1": 6}, "sites_by_element_with_most_spin": {"Sb": 6}, "spin_on_the_added_Sb_where_the_state_has_unpaired_electrons": {"mean": 0.34, "standard_deviation": 0.04, "sites": 6}, "bonds_of_the_added_Sb": {"O": {"mean_number": 5.2, "mean_length_angstrom": 2.06}}, "formation_energy_in_r2scan_ev": {"mean": 8.31, "standard_deviation": 0.19, "sites": 6}}, {"charge": "−2", "sites_by_where_its_carriers_lie": {"on or beside the defect": 6}, "sites_where_it_is_the_lowest_of_the_charges_tried_somewhere_in_the_gap": 6, "sites_by_unpaired_electrons": {"0": 6}, "bonds_of_the_added_Sb": {"O": {"mean_number": 3.5, "mean_length_angstrom": 2.05}}, "formation_energy_in_r2scan_ev": {"mean": 9.93, "standard_deviation": 0.52, "sites": 6}}], "film": {"cells": 6, "atoms_in_a_cell": {"Nb": 30, "O": 75}, "atoms_of_all_its_cells_by_number_of_bonds_in_r2scan": {"Nb": {"4": 2, "5": 55, "6": 112, "7": 11}, "O": {"1": 3, "2": 316, "3": 127, "4": 4}}, "density_in_r2scan_rvv10_g_per_cm3": 4.32, "static_dielectric_constant_in_r2scan": 28.46, "electronic_dielectric_constant_in_r2scan": 4.97, "gap_in_hse06_ev": 4.31, "gap_in_r2scan_ev": 3.21, "cells_found_to_trap_one_hole_stably_with_nothing_added_in_hse06": "6 of 6", "level_of_that_hole_above_valence_edge_in_hse06_ev": {"mean": 1.13, "standard_deviation": 0.15, "sites": 6}, "cells_found_to_trap_one_electron_stably_with_nothing_added_in_hse06": "6 of 6", "level_of_that_electron_above_valence_edge_in_hse06_ev": {"mean": 3.94, "standard_deviation": 0.12, "sites": 6}}, "notes_on_the_results": {"warnings": ["A later check found that this learned potential's quench tends to leave Nb₂O₅ too open. We haven't tested how that affects the defects."]}, "run_times": ["a batch of r²SCAN relaxations in our DFT code, 118 runs (105 atoms): 14 to 627 s each on 16 vCPUs (AMD EPYC, Intel Xeon).", "a batch of HSE06 relaxations in our DFT code, 46 runs (105 atoms): 54 to 1,257 s each on 16 vCPUs (AMD EPYC).", "a batch of HSE06 single points in our DFT code, 6 runs (105 atoms): 75 to 242 s each on 16 vCPUs (AMD EPYC)."]}